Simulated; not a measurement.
{"formula": "Ca2BiPdO6", "space_group": "P2_1/c", "property": "electric field gradients and quadrupole couplings", "method": {"name": "r²SCAN", "program": "dft", "known_error": "In our tests on 74 crystals, 83 quadrupole couplings of various elements lay typically 10% from the measured ones, and within 25% four times in five, though small ones can be far off."}, "notes": ["The gradients are for atoms at rest. Vzz is the tensor's principal value of largest size. A coupling is the size of eQVzz/h, for the isotope's tabulated quadrupole moment Q (Stone, IAEA, INDC(NDS)-0833, 2021, and for Bi arXiv:2503.19488). A site's number counts its element's sites in the structure's order. The gradients are calculated with harder PAW data than usual, which can change the gradients at elements other than Bi by about a tenth.", "Spin–orbit coupling is left out, which can move the gradients at and beside Bi. In our tests it moved some heavy elements' by next to nothing, and Bi's in Bi₂Se₃ by over half."], "caution": "Some of these results are doubtful; see the notes after them.", "values": {"sites": {"Ca": {"Vzz_1e21_V_per_m2": -2.74, "asymmetry": 0.48, "isotope": "43Ca", "quadrupole_coupling_size_MHz": 2.71, "highest_NQR_line_MHz": 0.566}, "Bi": {"Vzz_1e21_V_per_m2": -5.92, "asymmetry": 0.54, "Vzz_axis": "at 72° to its shortest bond (to O)", "isotope": "209Bi", "quadrupole_coupling_size_MHz": 60.4, "highest_NQR_line_MHz": 9.83}, "Pd": {"Vzz_1e21_V_per_m2": null}, "O1": {"Vzz_1e21_V_per_m2": 14.1, "asymmetry": 0.32, "isotope": "17O", "quadrupole_coupling_size_MHz": 8.71, "highest_NQR_line_MHz": 2.56}, "O2": {"Vzz_1e21_V_per_m2": 14.6, "asymmetry": 0.13, "isotope": "17O", "quadrupole_coupling_size_MHz": 9.02, "highest_NQR_line_MHz": 2.7}, "O3": {"Vzz_1e21_V_per_m2": 14.4, "asymmetry": 0.14, "isotope": "17O", "quadrupole_coupling_size_MHz": 8.93, "highest_NQR_line_MHz": 2.67}}}, "structure": {"cell": {"a": 5.558, "b": 5.783, "c": 9.622, "beta": 124.31}, "sites": [["Ca", "4e", 0.2711, 0.0615, 0.7523], ["Bi", "2a", 0, 0, 0], ["Pd", "2d", 0.5, 0, 0.5], ["O", "4e", 0.1456, 0.0463, 0.2595], ["O", "4e", 0.263, 0.6939, 0.0594], ["O", "4e", 0.371, 0.2052, 0.0576]], "relaxed_in": "r²SCAN", "starting_structure": "a calculated one from the Alexandria database"}, "ground_state": {"method": "r²SCAN", "program": "dft", "energy_above_hull_meV_per_atom": 45, "magnetic_order": "none"}, "notes_on_the_results": {"notes": ["In 10²¹ V/m², Vzz comes out as −0.75 (asymmetry 0.31) at Pd. That isn't given as a value, since it's what is left of large parts that cancel, on which our codes have disagreed.", "By Löwdin's projections, Bi's p orbital along the axis of Vzz holds 0.58 electrons, and the two across it 0.56 each on average. These counts move charge from anions to cations, so they compare only between sites with like neighbours, and to about 0.03 electron. In our tests an imbalance of under 0.2 electron followed the gradient poorly.", "At Ca, O1, O2 and O3, a coarser mesh of k-points may change the gradient by up to a quarter, or by 0.04 × 10²¹ V/m² where it is small."]}, "run_times": {"this_property": ["r²SCAN single point with electric field gradients, 2 runs (20 atoms, 800 eV cutoff): 40 s (350 k-points) and 78 s (720 k-points) on 16 vCPUs (AMD EPYC).", "r²SCAN single point (20 atoms, 350 k-points): 22 s on 16 vCPUs (AMD EPYC).", "Together these used 37 vCPU-minutes."]}}